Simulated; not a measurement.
{"material": "amorphous La₃₆Ge₉Te₅₅ oxide", "nominal_atomic_percent": {"Ge": 3.19, "La": 12.77, "O": 64.54, "Te": 19.5}, "how_its_cells_were_made": "The learned potential PET-MAD-S 1.6 cooled 6 melts of about 100 atoms (starting temperature 3300 to 3900 K) at 72 to 86 K/ps, with its pressure corrected to DFT's, to 45% of their starting temperature, and then to 300 K in a few ps. VASP, in r²SCAN+rVV10 without spin, then relaxed each glass's atoms and volume at 0 K. Springs kept the hot anions from pairing. So fast a quench leaves more disorder than a real glass has, and the composition may really crystallise or unmix.", "cell": "Number 2 of 6. One cell's values scatter about the glass's.", "atoms_in_the_cell": {"Ge": 3, "La": 12, "O": 62, "Te": 19}, "structure": {"method": "A learned potential's quench, last relaxed in r²SCAN+rVV10 by our DFT code.", "cubic_cell_side_angstrom": 11.553, "positions_angstrom": {"Ge": [[3.67, 0.29, 3.89], [4.63, 4.87, 11.11], [4.29, 4.65, 2.67]], "La": [[5.41, 10.33, 6.21], [7.86, 5.97, 10.57], [1.7, 2.71, 2.16], [7.43, 0.05, 3.02], [7.98, 6.54, 3.21], [1.14, 6.84, 2.99], [6.51, 2.3, 9.2], [1.79, 9.15, 6.04], [4.66, 8.12, 1.39], [9.7, 3.4, 4.3], [10.89, 9.87, 8.84], [4.88, 2.64, 5.69]], "O": [[6.6, 0.88, 7.02], [11.52, 4.93, 9.36], [9.03, 3.73, 10.06], [8.22, 1.54, 4.94], [5.61, 10.31, 1.52], [0.76, 9.26, 3.84], [3.43, 0.47, 2.12], [1.25, 10.98, 7.84], [6.14, 4.14, 10.62], [8.7, 5.22, 5.59], [9.33, 8.14, 4.31], [10.15, 7.29, 10.19], [7.53, 4.26, 3.58], [2.26, 7.9, 1.11], [3.74, 0.8, 7.12], [8.51, 10.13, 8.87], [8.2, 4.81, 1.13], [5.94, 11.41, 9.7], [10.84, 3.17, 1.82], [5.04, 3.33, 3.5], [3.26, 4.32, 6.22], [3.46, 7.74, 3.49], [1.02, 9.09, 10.38], [11.1, 8.26, 1.47], [5.42, 6.01, 2.56], [0.63, 0.21, 2.35], [4.11, 2.33, 9.62], [6.32, 8.77, 7.66], [6.35, 3.99, 7.06], [0.41, 7.65, 8.15], [0.45, 4.18, 6.07], [8.3, 7.58, 1.05], [10.55, 1.89, 6.19], [10.75, 11.33, 10.73], [10.49, 9.64, 6.41], [8.47, 2.5, 7.72], [6.15, 1.23, 1.27], [2.85, 1.74, 4.41], [7.86, 10.31, 5.37], [0.94, 5.18, 1.24], [5.05, 6.54, 11.31], [1.57, 6.7, 5.42], [4.03, 4.03, 1.0], [8.37, 2.12, 2.33], [2.67, 4.86, 3.23], [8.55, 5.44, 8.26], [6.46, 8.66, 10.37], [3.44, 9.91, 11.54], [9.01, 10.18, 2.0], [0.79, 11.52, 5.19], [6.18, 6.33, 8.8], [4.0, 8.08, 6.2], [3.17, 4.84, 10.07], [5.39, 0.5, 4.31], [8.3, 1.02, 10.32], [3.39, 10.36, 4.74], [3.65, 9.82, 7.94], [10.32, 5.61, 2.87], [1.81, 2.43, 11.28], [0.36, 2.46, 4.08], [6.13, 8.09, 4.33], [10.85, 2.03, 9.21]], "Te": [[1.77, 5.33, 6.71], [8.51, 0.87, 6.67], [11.31, 10.85, 3.68], [7.07, 3.44, 1.93], [2.41, 3.11, 9.68], [0.87, 1.88, 5.78], [8.87, 8.8, 5.97], [10.01, 3.73, 8.43], [7.31, 5.6, 6.84], [7.43, 10.49, 10.34], [1.63, 9.58, 0.52], [4.7, 0.19, 0.66], [0.38, 6.76, 9.83], [9.57, 8.95, 0.69], [5.28, 7.96, 8.96], [4.63, 7.02, 4.78], [10.07, 1.5, 10.9], [10.65, 4.88, 1.12], [2.96, 11.43, 8.55]]}}, "density": {"method": "The volume that VASP's r²SCAN+rVV10 gave after the learned potential's quench.", "known_error": "It was 4% from the measured density (root mean square) in 45 oxide glasses and dense films.", "g_per_cm3": 5.71}, "thermal_conductivity": {"method": "Calculated by the harmonic theory of Allen and Feldman, in r²SCAN+rVV10 without spin, by our plane-wave PAW DFT code. That relaxed the cell's atoms again at its volume, to 0.003 eV/Å, and found its force constants by perturbation theory, at 500 eV and Γ. They were interpolated to 4×4×4 wavevectors, with the long-ranged forces of the Born charges. A mode's diffusivity sums its couplings to the others by the heat flux, and we gave that sum's delta function a Gaussian's standard deviation of 0.88 meV, which is four spacings of the lower half of the modes. The modes have Bose–Einstein statistics, and the structure is frozen at every temperature. Anharmonicity, the long free paths of sound waves, any electrons' heat and a film's interfaces are left out.", "known_error": "It usually reads low, and it failed its check on films. For about 55 bulk oxide glasses at room temperature, it gave a median 0.8 of the measured value, and 0.65 to 1.1 for eight in ten. About a quarter of those were measured as diffusivities, which we multiplied by our own heat capacities. For 19 oxide and nitride films the median was 0.8 too, but that range was 0.5 to 1.6, and it predicted the changes between one laboratory's films no better than assuming none. In–Zn and In–Ga–Zn oxides read 0.45 to 0.75, and no oxide of Hf or Zr could be checked. Other temperatures are nearly unchecked, and the cold values can be much lower still, as Si₃N₄'s was at 100 K.", "at_300_k_w_per_m_k": 0.51, "along_x_y_and_z_at_300_k_w_per_m_k": [0.526, 0.551, 0.454], "by_temperature_w_per_m_k": {"100 K": 0.322, "150 K": 0.398, "200 K": 0.449, "250 K": 0.484, "300 K": 0.51, "400 K": 0.543, "500 K": 0.562, "600 K": 0.574}}, "dielectric_response": {"method": "Perturbation theory in r²SCAN+rVV10 by our DFT code, on a shifted 2×2×2 mesh, with the ions' part from the harmonic modes at Γ. One soft mode can dominate that part in a cell.", "known_error": "These weren't themselves checked against measurements. In 356 oxide cells both constants were a median 2% above those of a method in VASP, whose static constant erred by about 25% against measured oxides. That one was 1.6 to 1.8 times too high for five of nine films with much La or Zr, and only 0.4 to 0.6 of the four highest measured constants, those of Nb₂O₅, SrTa₂O₆, LaLuO₃ and a bismuth borate.", "electronic_dielectric_constant": 4.16, "static_dielectric_constant": 18.0, "mean_born_charges_e": {"Ge": 3.39, "La": 4.35, "O": -2.15, "Te": 3.74}}, "run_times": ["r²SCAN+rVV10 relaxation, perturbation theory with a field and Allen–Feldman sums in our DFT code (96 atoms): 641 s on 16 vCPUs (AMD EPYC)."]}